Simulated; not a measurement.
{"formula": "Ba2PtAgZn", "space_group": "P2_1/m", "property": "plasma frequency and Fermi velocity", "method": {"name": "r²SCAN", "program": "The DFT code and BoltzTraP2 26.3.1", "known_error": "In our tests on 28 metals, its plasma frequencies missed the measured ones by 13% in the median and were mostly too high, most of all in the magnets Fe and FeSn, at 1.7 and 2.6 times the measured."}, "notes": ["BoltzTraP2 interpolated the bands from 1358 irreducible k-points. The sums over the Fermi surface are at 300 K, without spin–orbit coupling. The plasma frequency is Drude's, unscreened. All electrons are taken to have one mean free path λ, which isn't calculated. Correlations that make electrons heavier are left out."], "structure": {"cell": {"a": 8.25, "b": 4.671, "c": 8.606, "beta": 113.26}, "sites": [["Ba", "2e", 0.074, 0.25, 0.2258], ["Ba", "2e", 0.6444, 0.25, 0.3364], ["Pt", "2e", 0.0749, 0.25, 0.6134], ["Ag", "2e", 0.6462, 0.25, 0.9181], ["Zn", "2e", 0.2924, 0.25, 0.9215]], "relaxed_in": "r²SCAN", "starting_structure": "a calculated one from the Alexandria database"}, "values": {"plasma_frequency_eV": 2.61, "rms_fermi_velocity_1e5_m_per_s": 3.53, "resistivity_times_mean_free_path_1e-16_ohm_m2": 28.1, "lowest_plasma_frequency_eV": 1.88, "highest_plasma_frequency_eV": 3.18, "resistivity_times_mean_free_path_along_best_axis_1e-16_ohm_m2": 20.1, "resistivity_times_mean_free_path_along_worst_axis_1e-16_ohm_m2": 46.2}, "ground_state": {"method": "r²SCAN", "program": "dft", "energy_above_hull_meV_per_atom": 63, "magnetic_order": "none"}, "notes_on_the_results": {"notes": ["The plasma frequency is 3.18 eV along b, 2.60 at 14° from the normal to the ab plane and 1.88 at 14° from a, with a root mean square of 2.61. On their own k-mesh, these sums have 0.63 states per eV and atom at the Fermi level.", "The resistivity times λ is 20.1 × 10⁻¹⁶ Ω m² along b, 28.2 at 13° from the normal to the ab plane and 46.2 at 13° from a, with a harmonic mean of 28.1."]}, "run_times": {"this_property": ["r²SCAN single point with band energies, 7 runs (10 atoms, 144 k-points): from 17 s (bands at 72 k-points) to 50 s (bands at 1,358 k-points) on 16 vCPUs (AMD EPYC), summing to 3.1 min.", "BoltzTraP2, band interpolation and Boltzmann transport, 4 runs (10 atoms, 5 bands): from 2 s (72 irreducible k-points) to 7 s (1,358 irreducible k-points) on 4 vCPUs (Intel Xeon), summing to 14 s.", "Together these used 51 vCPU-minutes."]}}